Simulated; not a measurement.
{"formula": "CaYNb2O7", "space_group": "Imma", "property": "effective masses", "method": {"name": "r²SCAN without spin–orbit coupling or phonons, as the bare bands' conductivity masses, averaged over each edge's carriers at 300 K", "program": "The DFT code and BoltzTraP2 26.3.1", "known_error": "Our tests don't cover masses that fail their checks, or that are from a gap under 0.1 eV."}, "notes": ["Carrier masses, by BoltzTraP2 on the DFT code's bands in r²SCAN without spin–orbit coupling, whose gap is 0.09 eV. They are averaged over the carriers in all of a band edge's valleys at 300 K, with one relaxation time. Below, k is in the reciprocal axes of the conventional cell. The figures in these notes are only a guide, and aren't given as values.", "The remaining notes are on the crystal's structure and ground state.", "r²SCAN can choose the wrong magnetic order, or give one to a crystal that really has none."], "caution": "Some of these results are doubtful; see the notes after them.", "values": {"electron_mass_mₑ": null, "hole_mass_mₑ": null}, "structure": {"cell": {"a": 7.167, "b": 7.434, "c": 10.439}, "sites": [["Ca", "4c", 0.25, 0.25, 0.25], ["Y", "4a", 0, 0, 0], ["Nb", "4b", 0, 0, 0.5], ["Nb", "4d", 0.25, 0.25, 0.75], ["O", "4e", 0, 0.25, 0.1183], ["O", "4e", 0, 0.25, 0.4348], ["O", "4e", 0, 0.25, 0.8451], ["O", "16j", 0.2045, 0.0434, 0.6237]], "relaxed_in": "r²SCAN", "starting_structure": "a calculated one from the Materials Project"}, "ground_state": {"method": "r²SCAN", "program": "dft", "energy_above_hull_meV_per_atom": 70, "magnetic_order": "antiferromagnetic"}, "notes_on_the_results": {"notes": ["Electrons, whose edge lies at Γ: 0.60 mₑ along b, 1.06 along c and 1.38 along a, with a harmonic mean of 0.90. Their density-of-states mass, with all bands and valleys, is 1.07 mₑ. At the edge's own wavevector, the next band of its spin lies 0.04 eV higher. Among the states within 0.1 eV of the edge, that vertical distance falls to zero.", "Holes, whose edge lies at a point near k = (0.65, 0, 0.19): 3.18 mₑ along a, 5.36 along c and 12.1 along b, with a harmonic mean of 5.14. Their density-of-states mass, with all bands and valleys, is 8.68 mₑ. At the edge's own wavevector, the next band of its spin lies 3.28 eV lower. Among the states within 0.1 eV of the edge, that vertical distance falls to about 3.12 eV.", "With a gap under 0.1 eV the masses are unsure, since a slight error in the levels could close it, or change a light mass greatly.", "The remaining notes are on the crystal's structure and ground state.", "Without a U, the gap in r²SCAN of a compound with moments on an open d shell can be several times too narrow."]}, "run_times": {"this_property": ["r²SCAN single point with band energies, 7 runs (22 atoms, 384 k-points, spin-polarised): from 42 s (bands at 1 k-point) to 93 s (bands at 320 k-points) on 16 vCPUs (AMD EPYC), summing to 7.3 min.", "BoltzTraP2, band interpolation and Boltzmann transport (22 atoms, 8 bands, 585 irreducible k-points): 26 s on 4 vCPUs (Intel Xeon).", "Together these used 2.0 vCPU-hours."]}}